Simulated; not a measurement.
{"material": "amorphous As₄₉Ge₁₉S₃₂", "nominal_atomic_percent": {"As": 49.0, "Ge": 19.0, "S": 32.0}, "how_its_cells_were_made": "A learned potential (a NEP) cooled 6 melts of about 100 atoms (starting temperature 1200 K) at 0.7 K/ps, under 0.3 GPa, and another, PET-MAD, annealed them. VASP, in r²SCAN+rVV10 without spin, then relaxed each glass's atoms and volume at 0 K. The melts were cooled under a load, which was chosen to bring six trial glasses near their measured densities. So fast a quench leaves more disorder than a real glass has, and the composition may really crystallise or unmix.", "cell": "Number 1 of 6. One cell's values scatter about the glass's.", "atoms_in_the_cell": {"As": 48, "Ge": 19, "S": 31}, "structure": {"method": "A learned potential's quench, last relaxed in r²SCAN+rVV10 by our DFT code.", "cubic_cell_side_angstrom": 13.675, "positions_angstrom": {"As": [[7.95, 0.92, 3.38], [12.19, 0.82, 4.84], [7.77, 8.64, 0.48], [4.87, 9.8, 4.22], [6.03, 3.37, 5.66], [8.05, 5.05, 3.01], [7.98, 11.11, 0.44], [5.71, 5.14, 11.8], [3.6, 5.43, 1.82], [1.46, 6.69, 7.41], [10.16, 8.91, 13.47], [3.51, 11.51, 5.53], [2.62, 4.19, 3.82], [6.87, 3.02, 12.12], [8.0, 11.53, 6.4], [11.89, 13.51, 7.12], [9.58, 0.98, 11.26], [0.85, 11.46, 3.5], [4.88, 1.67, 11.46], [0.78, 11.27, 9.14], [8.95, 11.0, 2.75], [13.37, 3.79, 1.97], [12.23, 1.69, 1.27], [4.18, 10.94, 7.86], [9.9, 2.45, 1.08], [2.8, 12.67, 9.06], [3.79, 8.79, 11.27], [0.29, 9.66, 12.77], [12.7, 5.3, 0.1], [5.05, 2.47, 9.02], [6.14, 12.51, 7.74], [0.82, 0.16, 12.16], [10.27, 3.96, 3.01], [0.19, 12.12, 6.65], [10.89, 12.59, 10.83], [11.21, 2.8, 11.0], [4.82, 13.61, 5.92], [0.68, 3.94, 12.47], [7.6, 5.36, 5.45], [5.89, 13.35, 3.74], [13.44, 1.3, 8.44], [13.29, 13.21, 10.17], [1.7, 0.31, 7.17], [4.0, 4.77, 5.75], [4.23, 4.7, 9.78], [10.67, 7.54, 1.82], [8.6, 8.52, 2.86], [1.49, 6.8, 2.17]], "Ge": [[6.67, 3.03, 3.25], [12.14, 7.84, 9.12], [7.37, 2.83, 9.72], [5.46, 6.49, 4.89], [10.65, 4.06, 13.07], [7.12, 6.05, 10.01], [10.34, 2.41, 4.95], [2.1, 10.64, 11.38], [6.95, 11.18, 4.2], [9.82, 7.2, 11.78], [1.88, 8.89, 0.83], [4.03, 0.94, 1.96], [5.15, 11.87, 12.45], [12.77, 4.25, 6.03], [0.23, 7.5, 5.37], [10.42, 9.31, 7.15], [12.89, 1.97, 12.58], [13.39, 11.95, 13.5], [12.94, 9.58, 4.38]], "S": [[12.38, 8.96, 2.28], [3.0, 1.95, 3.77], [2.16, 7.57, 4.17], [8.5, 4.63, 9.0], [3.05, 12.03, 12.95], [8.72, 1.12, 9.16], [13.07, 12.39, 2.0], [11.34, 9.92, 9.14], [6.15, 13.48, 11.25], [11.74, 6.49, 10.83], [12.68, 5.85, 4.48], [8.21, 9.35, 7.06], [5.25, 6.77, 2.68], [8.31, 7.94, 10.3], [11.15, 7.2, 7.23], [11.09, 10.5, 5.37], [5.64, 10.11, 11.17], [5.36, 6.31, 8.62], [8.55, 1.21, 5.55], [0.33, 4.78, 7.8], [5.47, 2.66, 1.41], [2.46, 10.59, 2.21], [8.91, 5.46, 12.85], [3.73, 8.16, 13.42], [0.06, 2.41, 5.14], [0.7, 7.9, 9.16], [1.6, 3.26, 0.76], [5.23, 8.45, 5.99], [11.21, 12.46, 13.04], [10.75, 3.69, 6.75], [5.87, 11.73, 0.88]]}}, "density": {"method": "The volume that VASP's r²SCAN+rVV10 gave after the learned potential's quench.", "known_error": "It was about 4% under the measured density in 32 chalcogenide glasses and films.", "g_per_cm3": 3.88}, "thermal_conductivity": {"method": "Calculated by the harmonic theory of Allen and Feldman, in r²SCAN+rVV10 without spin, by our plane-wave PAW DFT code. That relaxed the cell's atoms again at its volume, to 0.003 eV/Å, and found its force constants by perturbation theory, at 300 eV and Γ. They were interpolated to 4×4×4 wavevectors, with the long-ranged forces of the Born charges. A mode's diffusivity sums its couplings to the others by the heat flux, and we gave that sum's delta function a Gaussian's standard deviation of 0.58 meV, which is four spacings of the lower half of the modes. The modes have Bose–Einstein statistics, and the structure is frozen at every temperature. Anharmonicity, the long free paths of sound waves, any electrons' heat and a film's interfaces are left out.", "known_error": "It usually reads low, and it failed its check on changes. For about 35 chalcogenide glasses and films at room temperature, it gave a median of about 0.75 of the measured value, and 0.6 to 1.15 for eight in ten. Most bulk selenides read about 0.7, as did Ge₂Sb₂Te₅, the best-measured film, while one laboratory's films and two Te-rich glasses mostly read high. It followed the changes among bulk Ge–Ga–Se glasses, but among like tellurides it did worse than assuming none. Other temperatures are unchecked, and many such glasses soften or crystallise below 600 K.", "at_300_k_w_per_m_k": 0.169, "along_x_y_and_z_at_300_k_w_per_m_k": [0.166, 0.177, 0.164], "by_temperature_w_per_m_k": {"100 K": 0.145, "150 K": 0.157, "200 K": 0.163, "250 K": 0.167, "300 K": 0.169, "400 K": 0.171, "500 K": 0.172, "600 K": 0.172}}, "dielectric_response": {"method": "Perturbation theory in r²SCAN+rVV10 by our DFT code, on one shifted k-point, with the ions' part from the harmonic modes at Γ. One soft mode can dominate that part in a cell.", "known_error": "These weren't checked against measurements, and defect levels in a quenched cell's gap can inflate them. In 99 chalcogenide cells the electronic constant was a median 6% above that of a method in VASP, and the static one 9%. In this cell, the program warned that the k-points may be too few for this response.", "electronic_dielectric_constant": 8.5, "static_dielectric_constant": 13.3, "mean_born_charges_e": {"As": 0.23, "Ge": 2.13, "S": -1.67}}, "run_times": ["r²SCAN+rVV10 relaxation, perturbation theory with a field and Allen–Feldman sums in our DFT code (98 atoms): 736 s on 16 vCPUs (AMD EPYC)."]}